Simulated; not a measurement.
{"formula": "CsTi3Bi5", "space_group": "P6/mmm", "property": "the elastic constants, and the bulk, shear and Young's moduli, in a hybrid", "method": {"name": "small strains in a hybrid, starting from the crystal as relaxed in PBE0", "program": "dft", "run_in": "PBE0", "in_general": "The crystal is strained slightly along each independent direction, in the hybrid that relaxed it and its own magnetic order. Each cell's atoms are relaxed on a coarse k-mesh, and r²SCAN's change of stress on a fine one corrects for that, except in a magnetic or correlated insulator, or where a strain nearly closes r²SCAN's gap. The moduli are Hill's means at 0 K. The DFT code relaxes the crystal and each strained cell's atoms, and gives the stresses. Our own scripts combine them and fit the constants.", "caveats": ["Those differ slightly, which adds to the error of any difference between the runs, and can by itself fail a check."]}, "caution": "Some of these results are doubtful; see the notes after them.", "values": {"bulk_modulus_in_GPa": null, "shear_modulus_in_GPa": null, "Young's_modulus_in_GPa": null}, "structure": {"cell": {"a": 5.745, "c": 9.912}, "sites": [["Cs", "1a", 0, 0, 0], ["Ti", "3g", 0.5, 0, 0.5], ["Bi", "1b", 0, 0, 0.5], ["Bi", "4h", "1/3", "2/3", 0.2536]], "relaxed_in": "PBE0", "starting_structure": "a calculated one from the Open Quantum Materials Database"}, "notes_on_the_results": {"notes": ["There are no reliable elastic constants in PBE0. The stiffness against some strain depends too strongly on the k-mesh. With 144 k-points on the coarse mesh in place of 75, the bulk and shear moduli are 25.6 and 16.4 GPa, and single strains' stiffnesses move by up to 123%.", "A linear fit to the stresses all the same gives, in GPa, C₁₁ = 73.1, C₁₂ = 45.0, C₁₃ = 10.4, C₃₃ = 17.1, C₄₄ = 7.7 (atoms relaxed under strains of about 2%, x along a and y in the plane of a and b). Hill's mean of those gives a bulk modulus of 24.5 GPa and a shear modulus of 11.1 GPa. These numbers may be far off, and don't count as results."]}, "run_times": {"this_calculation": ["r²SCAN relaxation in a fixed cell for the elastic constants, 5 runs (9 atoms, 600 k-points): from 21 s (3 steps) to 2.3 min (4 steps) on 16 vCPUs, summing to 5.8 min.", "PBE0 relaxation in a fixed cell for the elastic constants, 4 runs (9 atoms, 75 k-points): from 2.4 min (4 steps) to 11 min (5 steps) on 16 vCPUs, summing to 26 min.", "r²SCAN single point for the elastic constants, 8 runs (9 atoms): from 14 s (75 k-points) to 38 s (144 k-points) on 4 vCPUs (Intel Xeon), summing to 3.1 min.", "r²SCAN single point for the elastic constants, 2 runs (9 atoms, 600 k-points): 42 to 44 s each on 4 vCPUs (Intel Xeon).", "r²SCAN single point for the elastic constants, 2 runs (9 atoms, 600 k-points): 17 to 32 s each on 16 vCPUs.", "PBE0 single point for the elastic constants, 2 runs (9 atoms, 144 k-points): 2.4 to 6.7 min each on 16 vCPUs (Intel Xeon).", "PBE0 single point for the elastic constants, 2 runs (9 atoms, 144 k-points): 3.1 to 3.5 min each on 32 vCPUs.", "Together these used 15 vCPU-hours."]}}